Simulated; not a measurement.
{"series": "Guests making the same hops into vacancies of amorphous Zr₄₁Si₁₁N₄₈, in which only the guest changes", "guest": "Nb", "host": "amorphous Zr₄₁Si₁₁N₄₈", "what": "One Nb atom on a site of Zr, hopping into a vacancy of that site's element beside it. A real glass needn't diffuse by vacancies, which can close up, above all when it's warm.", "method": "Plane-wave PAW DFT in our DFT code, in neutral cells at the host's own lattice, with a Gaussian smearing of 0.1 eV and no vibrational terms. r²SCAN relaxed the atoms to about 0.025 eV/Å, and ran climbing-image elastic bands to 0.06, at the one k-point (¼, ¼, ¼) and without the program's default test that a top has only one unstable direction. Its energies are single points with a search for lower electronic states, on a shifted 2×2×2 mesh, with a smooth cutoff centred on 510 eV, and are extrapolated to no smearing. PBEsol and RPBE have the same structures, scaled to the host's volume in that functional, with no relaxation or search of their own, so a very low barrier can come out negative. They start from r²SCAN's state, or for a foreign guest from V to Ni afresh, with a moment on it.", "search": "The learned potential PET-MAD-S 1.6 tried 24 random vacancies, each with up to three of its nearest like atoms. 19 stayed open at both ends of a hop with a barrier, and each took its easiest such hop. r²SCAN ran 11 of them for the host's own atom, and these are among those that it confirmed. So they aren't a fair sample of all its sites, and probably favour that atom over a guest. A guest starts from that atom's band. The potential also relaxed three bowed paths for it, and r²SCAN ran the lowest that went another way, if that was about as low. Other neighbours' hops, and the vacancy's way back round the guest, weren't tried.", "definitions": "The substitution energy is that of exchanging a host atom for the guest, with both elements as reservoirs. It and the binding count from any lower state to which the host relaxed once its atom was put back (host_settled_by_eV). A vacancy's formation energy is against its own element too. The binding is positive where the guest makes the vacancy cheaper to form. The barrier is the path's top over its start. The activation over the host's own atom is the guest's barrier, less that atom's on the same hop and less the binding. An element's reference is its crystal, relaxed in each functional: body-centred cubic Nb; hexagonal close-packed Zr. A rate is (kT/h) exp(−barrier/kT), with that prefactor assumed, for a guest that is already at the start. It ignores the hop back, and so is no rate of diffusion. Neighbours lie within 0.45 Å of the sum of the two covalent radii. Charges and volumes are Bader's, and are null where the program warned of unstable basins at or beside the guest, and for Be, whose charges proved erratic. Moments are Hirshfeld's, and in a host that is otherwise no magnet a small one on the cell alone may be an artefact. atoms_near lists those within 3.6 Å of the guest, by their x, y and z from it in Å. band is at the one k-point, and gives each image's distance of the guest from its start in Å, and its energy in eV. Of the other bands, an unfinished one was usually stopped as too high, so its top is no saddle, and one to no well ends under 0.05 eV below its top. band's_warnings are the program's own codes. estimated_change_at_a_relaxed_volume_eV comes from the pressures and the bulk modulus, and isn't included in any value.", "lab_check": "This sort of host hasn't been checked. In metallic glasses, changes between guests in the main method's mean activation over the host's own atom missed those in measured activation energies of diffusion by 105% of their size.", "known_errors": "Sites differ, and one guest's barriers in one host scatter by a median 60% of their mean. A missed path leaves a barrier too high. Twice as many bowed paths from another seed moved 48 barriers by a mean of 0.000 eV (0.0% of their mean size). Going from the one k-point to the mesh moved 1309 barriers of voids and vacancies by a mean of 0.05 eV (5% of their mean size), and a 3×3×3 mesh then moved 16 voids' barriers by a mean of 0.02 eV (1% of their mean size). VASP's r²SCAN, on the same structures, differed from 23 barriers by a mean of 0.005 eV (0.5% of their mean size). The test of a top's order left 13 voids' barriers unchanged, 12 of them in metallic glasses. Three more, in trial cells of nitrides, gave no comparison, as the repeat found a lower start. No larger cell was tried.", "the_host": {"cells": "3 periodic cells with no surface, chosen from four or five for a low energy and no strong Bragg peak, though so small a cell can be partly ordered or demixed. Learned potentials quenched them from the melt (NEP89, under 1 GPa, at about 100 and 500 K/ps; PET-MAD-S 1.6 at about 200 K/ps), with springs to keep hot anions from pairing. The learned PET-MAD-S 1.6 annealed each briefly and kept whichever of 430 or more local disturbances, swaps of unlike atoms among them, lowered it, and r²SCAN relaxed it to about zero stress. Such a glass can still settle further, and a deposited film can be more porous, less pure or crystalline.", "atoms_in_a_cell": {"N": 54, "Si": 12, "Zr": 46}, "in_r²SCAN_without_spin": {"density_g_cm3": 5.44, "one_cell's_rough_bulk_modulus_GPa": 140, "states_at_the_Fermi_level_per_eV_and_atom": 0.15}}, "over_the_hops": {"on_Zr_sites": {"substitution_energy_eV": {"count": 4, "mean": {"r²SCAN": 1.31, "PBEsol": 1.18, "RPBE": 1.16}, "r²SCAN's_range": [0.85, 1.92], "r²SCAN's_standard_error": 0.22, "methods'_agreement_beyond_0.05_eV": {"on_each_member's_sign": {"agree": 4, "disagree": 0}, "on_each_pair's_order": {"agree": 6, "disagree": 0}}}, "activation_over_the_host's_own_atom_eV": {"count": 3, "mean": {"r²SCAN": -0.03, "PBEsol": 0.07, "RPBE": 0.01}, "r²SCAN's_range": [-0.47, 0.51], "r²SCAN's_standard_error": 0.29, "methods'_agreement_beyond_0.05_eV": {"on_each_member's_sign": {"agree": 2, "disagree": 0, "too_close_to_tell": 1}, "on_each_pair's_order": {"agree": 3, "disagree": 0}}}}}, "hops": [{"hop": 1, "cell": 1, "between_sites_of": "Zr", "substitution_energy_eV": {"r²SCAN": 1.3, "PBEsol": 1.15, "RPBE": 1.14}, "activation_over_the_host's_own_atom_eV": {"r²SCAN": -0.14, "PBEsol": -0.02, "RPBE": -0.09}, "barrier_of_the_host's_own_atom_eV": {"r²SCAN": 2.61, "PBEsol": 2.78, "RPBE": 2.51}, "vacancy's_formation_energy_with_no_guest_eV": {"r²SCAN": 1.91, "PBEsol": 2.04, "RPBE": 1.53}, "in_r²SCAN": {"with_no_vacancy": {"distance_from_the_site_Å": 0.1, "neighbours": {"N": {"count": 4, "shortest_Å": 2.03, "mean_Å": 2.16}, "Si": {"count": 1, "shortest_Å": 2.46, "mean_Å": 2.46}, "Zr": {"count": 9, "shortest_Å": 3.07, "mean_Å": 3.38}}, "charge_e": 1.69, "volume_Å³": 13.7, "moment_μB": 0.0}, "at_the_start": {"neighbours": {"N": {"count": 4, "shortest_Å": 1.98, "mean_Å": 2.15}, "Si": {"count": 1, "shortest_Å": 2.49, "mean_Å": 2.49}, "Zr": {"count": 8, "shortest_Å": 3.14, "mean_Å": 3.42}}, "charge_e": 1.84, "volume_Å³": 13.9, "moment_μB": 0.0, "atoms_near": "N 1.28 1.32 -0.74; N -0.30 -0.61 1.93; N 1.32 -1.71 -0.16; N -1.83 1.51 0.47; Si -1.74 -1.35 -1.16; Zr 0.32 -2.75 1.48; Zr -1.37 1.38 2.50; Zr -0.73 0.11 -3.32; Zr 0.32 -2.96 -1.69; Zr -3.09 1.13 -1.18; Zr -2.47 -1.51 2.01; Zr 2.58 2.42 0.56"}, "at_the_top": {"neighbours": {"N": {"count": 2, "shortest_Å": 1.95, "mean_Å": 1.99}, "Si": {"count": 2, "shortest_Å": 2.82, "mean_Å": 2.85}, "Zr": {"count": 6, "shortest_Å": 3.01, "mean_Å": 3.32}}, "charge_e": 1.18, "volume_Å³": 20.4, "moment_μB": 0.0, "atoms_near": "N 1.87 -0.05 -0.55; N -1.79 -0.31 0.90; Si 0.15 2.18 1.78; Si -0.88 -2.69 -0.57; Zr -2.78 -0.59 -0.99; Zr -0.87 -0.34 2.87; N 0.16 -2.20 2.38; Zr -2.62 1.72 1.19; Zr -0.32 -1.54 -2.96; Zr 3.18 0.69 0.88"}, "moving_most_across_the_top": "the guest", "at_the_end": {"neighbours": {"N": {"count": 3, "shortest_Å": 1.9, "mean_Å": 2.05}, "Si": {"count": 2, "shortest_Å": 2.74, "mean_Å": 2.82}, "Zr": {"count": 8, "shortest_Å": 3.23, "mean_Å": 3.46}}, "charge_e": 1.45, "volume_Å³": 17.2, "moment_μB": 0.0}, "jump_Å": 2.75, "neighbours_left_behind": 6, "other_atoms_that_moved_over_1_Å": [], "band": [[0.0, 0.0], [0.4, 0.12], [0.8, 0.59], [1.1, 1.57], [1.8, 2.38], [2.3, 2.15], [2.8, 1.65], [2.8, 1.49]], "moved_with_spin": false, "rise_in_the_cell's_pressure_from_start_to_top_GPa": 0.65, "estimated_change_at_a_relaxed_volume_eV": {"barrier": 0.03}}}, {"hop": 2, "cell": 2, "between_sites_of": "Zr", "substitution_energy_eV": {"r²SCAN": 0.85, "PBEsol": 0.73, "RPBE": 0.75}, "activation_over_the_host's_own_atom_eV": {"r²SCAN": 0.51, "PBEsol": 0.56, "RPBE": 0.47}, "barrier_of_the_host's_own_atom_eV": {"r²SCAN": 2.05, "PBEsol": 2.2, "RPBE": 1.78}, "vacancy's_formation_energy_with_no_guest_eV": {"r²SCAN": 2.21, "PBEsol": 2.77, "RPBE": 2.02}, "in_r²SCAN": {"with_no_vacancy": {"distance_from_the_site_Å": 0.0, "neighbours": {"N": {"count": 5, "shortest_Å": 2.09, "mean_Å": 2.14}, "Si": {"count": 1, "shortest_Å": 2.94, "mean_Å": 2.94}, "Zr": {"count": 9, "shortest_Å": 3.0, "mean_Å": 3.29}}, "charge_e": 1.87, "volume_Å³": 11.9, "moment_μB": 0.0}, "at_the_start": {"neighbours": {"N": {"count": 5, "shortest_Å": 1.96, "mean_Å": 2.11}, "Si": {"count": 1, "shortest_Å": 2.88, "mean_Å": 2.88}, "Zr": {"count": 8, "shortest_Å": 3.05, "mean_Å": 3.34}}, "charge_e": 2.11, "volume_Å³": 11.5, "moment_μB": 0.0, "atoms_near": "N 0.73 -1.50 -1.03; N 1.77 0.52 1.01; N -0.38 -0.73 1.97; N -1.50 1.51 0.27; N 0.78 1.34 -1.59; Si -2.27 -1.07 -1.42; Zr -1.41 1.75 -2.06; Zr 2.73 1.28 -0.73; Zr 1.67 -1.42 2.22; Zr -1.24 1.13 2.65; Zr 0.99 -0.36 -3.01"}, "at_the_top": {"neighbours": {"N": {"count": 4, "shortest_Å": 1.89, "mean_Å": 2.23}, "Si": {"count": 1, "shortest_Å": 2.47, "mean_Å": 2.47}, "Zr": {"count": 7, "shortest_Å": 3.16, "mean_Å": 3.38}}, "charge_e": 1.88, "volume_Å³": 13.7, "moment_μB": 0.0, "atoms_near": "N 1.49 -0.60 -0.99; N 0.36 -0.04 1.96; N -0.76 2.09 0.22; Si -1.83 -0.03 -1.66; N -0.47 -2.75 -0.16; Zr -0.36 2.01 2.40; Zr 0.64 -2.47 -1.98; N 2.53 1.57 1.27; N 1.57 2.34 -1.74; Zr -0.63 2.59 -2.02; Zr 2.51 -0.34 2.26; Zr -2.96 1.64 0.36; Zr 1.75 0.54 -2.93"}, "moving_most_across_the_top": "the guest", "at_the_end": {"neighbours": {"N": {"count": 5, "shortest_Å": 1.97, "mean_Å": 2.09}, "Zr": {"count": 8, "shortest_Å": 2.99, "mean_Å": 3.34}}, "charge_e": 2.31, "volume_Å³": 11.3, "moment_μB": 0.0, "cell's_moment_μB": 0.5}, "jump_Å": 2.75, "neighbours_left_behind": 9, "other_atoms_that_moved_over_1_Å": [], "band": [[0.0, 0.0], [0.1, 0.46], [0.6, 1.47], [1.2, 2.2], [1.7, 1.89], [1.9, 1.51], [2.1, 1.36], [2.4, 1.86], [2.6, 1.65], [2.8, 1.54]], "band's_warnings": ["neb_end_point"], "moved_with_spin": false, "rise_in_the_cell's_pressure_from_start_to_top_GPa": 0.72, "estimated_change_at_a_relaxed_volume_eV": {"barrier": 0.04}}}, {"hop": 3, "cell": 2, "between_sites_of": "Zr", "no_binding": "The guest's places with and without the vacancy are 1.9 Å apart, so the difference between two sites would count as binding.", "doubts": ["At the start, the guest lies over 1 Å from its place in the hop of the host's own atom."], "substitution_energy_eV": {"r²SCAN": 1.18, "PBEsol": 1.06, "RPBE": 1.04}, "barrier_of_the_host's_own_atom_eV": {"r²SCAN": 0.39, "PBEsol": 0.32, "RPBE": 0.45}, "vacancy's_formation_energy_with_no_guest_eV": {"r²SCAN": 4.47, "PBEsol": 4.95, "RPBE": 3.87}, "in_r²SCAN": {"with_no_vacancy": {"distance_from_the_site_Å": 0.1, "neighbours": {"N": {"count": 5, "shortest_Å": 1.98, "mean_Å": 2.15}, "Zr": {"count": 9, "shortest_Å": 2.95, "mean_Å": 3.24}}, "charge_e": 1.95, "volume_Å³": 12.2, "moment_μB": 0.0, "cell's_moment_μB": 0.2}, "at_the_start": {"neighbours": {"N": {"count": 4, "shortest_Å": 1.86, "mean_Å": 2.1}, "Zr": {"count": 7, "shortest_Å": 3.02, "mean_Å": 3.38}}, "charge_e": 1.82, "volume_Å³": 15.1, "moment_μB": 0.0, "atoms_near": "N 1.43 1.04 0.60; N -1.39 1.19 1.06; N 1.24 -1.80 0.04; N 0.41 -0.51 -2.13; N -2.51 -0.70 -1.07; Zr 2.18 -0.98 1.84; Zr -1.67 0.44 -2.55; Zr 0.00 2.40 2.18; Si -2.84 1.81 0.27; Zr -0.86 -0.51 3.23; Zr 2.70 -1.36 -1.53; N -2.15 -1.78 2.08"}, "at_the_top": {"neighbours": {"N": {"count": 5, "shortest_Å": 2.07, "mean_Å": 2.18}, "Zr": {"count": 7, "shortest_Å": 2.88, "mean_Å": 3.39}}, "charge_e": 1.98, "volume_Å³": 13.8, "moment_μB": 0.0, "atoms_near": "N 1.30 -1.59 0.24; N -0.98 1.52 1.08; N 0.72 -0.18 -1.97; N -1.92 -0.52 -0.75; N 2.27 0.95 0.50; Zr -1.38 0.70 -2.43; Zr 2.77 -0.78 -1.17; N -1.79 -1.52 2.23; Zr 2.48 -0.62 1.99; Si -2.50 2.09 0.36; Zr -0.58 -0.30 3.49; Zr 0.24 2.68 2.38"}, "moving_most_across_the_top": "N, 2.5 Å from the guest", "at_the_end": {"neighbours": {"N": {"count": 6, "shortest_Å": 2.01, "mean_Å": 2.21}, "Zr": {"count": 9, "shortest_Å": 3.07, "mean_Å": 3.43}}, "charge_e": 2.35, "volume_Å³": 11.5, "moment_μB": 0.0}, "jump_Å": 1.04, "neighbours_left_behind": 3, "other_atoms_that_moved_over_1_Å": ["N 1.8", "N 1.7"], "band": [[0.0, 0.0], [0.1, 0.28], [0.4, 0.8], [0.6, 0.53], [1.0, -0.13], [1.3, -0.85], [1.2, -0.79], [1.1, -0.52], [1.0, -0.36], [1.0, -0.9], [1.0, -1.16]], "moved_with_spin": false, "rise_in_the_cell's_pressure_from_start_to_top_GPa": -0.28, "estimated_change_at_a_relaxed_volume_eV": {"barrier": -0.03}}}, {"hop": 4, "cell": 3, "between_sites_of": "Zr", "doubts": ["Some of these results are doubtful; see the notes after them."], "substitution_energy_eV": {"r²SCAN": 1.92, "PBEsol": 1.76, "RPBE": 1.72}, "activation_over_the_host's_own_atom_eV": {"r²SCAN": -0.47, "PBEsol": -0.34, "RPBE": -0.37}, "barrier_of_the_host's_own_atom_eV": {"r²SCAN": 2.83, "PBEsol": 2.83, "RPBE": 2.58}, "vacancy's_formation_energy_with_no_guest_eV": {"r²SCAN": 5.22, "PBEsol": 5.4, "RPBE": 4.23}, "in_r²SCAN": {"with_no_vacancy": {"distance_from_the_site_Å": 0.1, "neighbours": {"N": {"count": 5, "shortest_Å": 1.9, "mean_Å": 2.08}, "Zr": {"count": 10, "shortest_Å": 3.19, "mean_Å": 3.58}}, "charge_e": 2.38, "volume_Å³": 11.8, "moment_μB": 0.0}, "at_the_start": {"neighbours": {"N": {"count": 5, "shortest_Å": 1.88, "mean_Å": 2.11}, "Zr": {"count": 8, "shortest_Å": 3.12, "mean_Å": 3.55}}, "charge_e": 2.35, "volume_Å³": 12.2, "moment_μB": 0.0, "atoms_near": "N 0.48 1.20 1.36; N 1.21 -1.37 0.61; N -1.72 -0.52 0.88; N 0.80 0.92 -1.70; N -1.56 -0.77 -2.03; Zr 1.34 -0.34 2.79; Zr -3.00 -1.07 -0.55; Zr -1.09 1.13 -3.10"}, "at_the_top": {"neighbours": {"N": {"count": 3, "shortest_Å": 1.85, "mean_Å": 1.91}, "Si": {"count": 1, "shortest_Å": 3.03, "mean_Å": 3.03}, "Zr": {"count": 5, "shortest_Å": 3.29, "mean_Å": 3.49}}, "charge_e": 1.95, "volume_Å³": 18.0, "moment_μB": 0.7, "cell's_moment_μB": 0.9, "moment's_size_in_each_method_μB": {"r²SCAN": 0.6, "PBEsol": 0.4, "RPBE": 0.6}, "atoms_near": "N 1.79 0.03 0.45; N -0.61 -1.76 0.04; N -1.20 1.59 -0.35; Si -2.82 0.91 -0.64; Zr 0.24 3.26 -0.32; Zr -1.71 -2.34 -1.57; N -3.15 -0.62 -1.49; N -3.42 0.53 0.95"}, "moving_most_across_the_top": "the guest", "at_the_end": {"neighbours": {"N": {"count": 6, "shortest_Å": 1.89, "mean_Å": 2.21}, "Si": {"count": 1, "shortest_Å": 3.02, "mean_Å": 3.02}, "Zr": {"count": 6, "shortest_Å": 3.22, "mean_Å": 3.59}}, "charge_e": 2.44, "volume_Å³": 11.1, "moment_μB": 0.0}, "jump_Å": 3.14, "neighbours_left_behind": 8, "other_atoms_that_moved_over_1_Å": ["N 1.0"], "band": [[0.0, 0.0], [0.1, 0.26], [0.1, 0.59], [0.6, 1.38], [1.1, 1.35], [1.2, 1.61], [1.4, 1.94], [2.1, 3.06], [2.8, 1.29], [3.1, 0.42], [3.1, 0.35]], "moved_with_spin": false, "rise_in_the_cell's_pressure_from_start_to_top_GPa": 0.69, "estimated_change_at_a_relaxed_volume_eV": {"barrier": -0.07}}, "notes_on_the_results": {"doubts": ["The single points' electronic states put r²SCAN's barrier about 0.1 eV lower than those in which the atoms were moved."]}}], "run_times": ["r²SCAN relaxations and elastic bands in our DFT code, for a hop into a vacancy, 4 runs (111 atoms): 23 to 46 s each on one H200.", "searches for lower electronic states, and single points in r²SCAN, PBEsol and RPBE, in our DFT code, 7 runs (111 to 112 atoms): 25 to 129 s each on one H200.", "a search for paths on the learned potential PET-MAD-S 1.6, 4 runs (111 atoms): 553 to 894 s each on 4 vCPUs (AMD EPYC).", "r²SCAN relaxations and elastic bands in our DFT code, for a hop into a vacancy, 4 runs (111 atoms): 25 to 53 s each on one H100.", "searches for lower electronic states, and single points in r²SCAN, PBEsol and RPBE, in our DFT code, 8 runs (111 to 112 atoms): 30 to 99 s each on one H100.", "r²SCAN relaxations in our DFT code, of a guest on the host's site, 4 runs (112 atoms): 126 to 173 s each on 8 vCPUs (AMD EPYC 9755).", "r²SCAN relaxation of an element's crystal in our DFT code, 2 runs (1 to 2 atoms): 9 to 12 s each on 8 vCPUs (AMD EPYC).", "PBEsol relaxation of an element's crystal in our DFT code, 2 runs (1 to 2 atoms): 7 to 8 s each on 8 vCPUs (AMD EPYC).", "RPBE relaxation of an element's crystal in our DFT code, 2 runs (1 to 2 atoms): 6 to 9 s each on 8 vCPUs (AMD EPYC)."]}